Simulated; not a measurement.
{"material": "amorphous SiO₂/largely crystalline HfO₂ with an oxide layer of 75% Sc and 25% Ti", "family": "dipole layers between amorphous silica and largely crystalline hafnia", "design": {"dopant": "Ti", "codopant": "Sc", "share": 75}, "added_cations_1e14_per_cm2": {"Sc": 5.44, "Ti": 1.81}, "method": "Learned potentials made this structure. NEP89 quenched the two films, and PET-MAD relaxed them, and then, with every mass set to 25 u, melted the middle of the stack at 5000 K, held it at 3200 K for 4.5 ps, cooled it to 1400 K in 9 ps and then to 100 K, and relaxed it. r²SCAN at 500 eV (PAW, Γ point, dipole correction) then relaxed it for up to 12 steps, towards 0.12 eV/Å. Atoms tagged 0 stayed where the potentials put them, and those tagged 2 moved as one body. The undoped stacks' and crystalline oxides' values were calculated beforehand in the DFT code, with the same PAW files. A threshold shift is the vacuum step of a blank, which is the same stack with a layer of HfO₂, less this stack's.", "check_against_measurements": "This method missed its check: for six elements, differences between mean shifts were 0.32 V off, where 0.25 was allowed and predicting no change gives 0.44. That supports a large change's direction, and not its size. The other quantities are unchecked. Measured with Sc alone, in other stacks: −0.05 V for a whole film of its oxide, with fixed charge taken out (Adachi et al., ECS Transactions 11(4), 157, 2007). Measured with Ti alone, in other stacks: about +0.25 V for 1 nm of its oxide (Maeng et al., Applied Physics Letters 96, 082905, 2010).", "limits": "There is no silicon channel, gate metal or fixed charge, and the layer was put at the interface by hand. The potentials have no explicit long-range electrostatics. PET-MAD's energies favour large dipoles more than r²SCAN's do, so it probably exaggerates differences between layers. The slab's free faces can set its gap. The melt's height is fixed by an assumed volume for each oxide, which the added thickness mostly repeats.", "note": "This is one small glass. Its step scatters from glass to glass by 0.6 to 1.2 V, depending on the layer, so only the mean of many is a prediction. A state's shares are as the DFT code divides it among the atoms, and another division would give other shares.", "zero_of_the_shifts": "The blank only adds HfO₂ to HfO₂, which should shift nothing, yet its vacuum step lies 0.26 ± 0.05 V from that of the stack with no layer, for an unknown cause. So the zero of these shifts is unsure by about that much, and those from the blank were mostly more negative than the measured ones. This layer's mean shift is negative from the blank and positive from the stack with no layer, so the calculation doesn't show which way it moves a threshold.", "threshold_shift_of_all_cells_V": {"mean": -0.134, "standard_error": 0.06, "cells": 128, "mean_from_the_stack_with_no_layer": 0.131}, "r2SCAN": {"vacuum_step_hafnia_less_silica_eV": -2.003, "slab_gap_eV": 3.434, "highest_filled_state_shares": {"Si": 0.01, "O": 0.95, "Hf": 0.01, "Sc": 0.02, "Ti": 0.01}, "lowest_empty_state_shares": {"Si": 0.01, "O": 0.21, "Hf": 0.05, "Sc": 0.02, "Ti": 0.72}, "threshold_shift_V": -0.018, "largest_force_left_eV_per_angstrom": 0.174, "dopants": {"Sc": {"effective_coordination_number": 5.3, "oxygen_bond_angstrom": 2.103, "share_of_its_oxygens_on_Si": 0.5, "share_of_its_oxygens_on_Hf": 0.5}, "Ti": {"effective_coordination_number": 4.13, "oxygen_bond_angstrom": 1.881, "share_of_its_oxygens_on_Si": 0.2, "share_of_its_oxygens_on_Hf": 0.9}}, "Si_O_Si_bridges": 41, "oxygens_on_one_Si": 14, "O_O_bonds": 0}, "structure_from_the_learned_potentials": {"cell_angstrom": [10.5, 10.5, 29.0], "elements": "Si O Si O Si O Si Si O O O Si O Si O O O Si O O O O Si O Si O O O O Si O O O O O O Si Si Si Si Si O O O O O Si O O O O O O O O O Si O O O Si Si O O O Si O Si O O Si Si O O Hf Hf O O Hf O Hf O O O O Hf Hf O Hf O Hf O O Hf O O O O O Hf O Hf O O O O Hf O O O O Hf O O Hf O O Hf Hf O O Hf O Hf Hf O Hf O O O Hf O O O Hf O O O O O O Hf Hf O O O O O O Sc Sc O Sc Sc Sc O O O Ti O O Sc O O Ti", "tags": "010100001111110111111101100110010010111010000111100000100001010011010010121221122121122112221112211121211111221211112211122212121221221222121222111111111111111111111", "positions_angstrom": [[3.743, 9.258, 7.384], [6.061, 2.519, 10.748], [0.996, 9.025, 6.543], [4.085, 0.978, 10.906], [5.669, 6.847, 7.551], [3.729, 0.395, 7.598], [1.188, 6.043, 6.224], [9.689, 3.949, 5.992], [7.758, 0.655, 14.094], [1.398, 10.2, 10.354], [7.411, 3.287, 12.601], [8.718, 1.428, 9.401], [3.398, 6.279, 11.902], [3.374, 4.655, 12.083], [6.398, 7.084, 8.976], [7.593, 8.709, 13.164], [9.356, 2.826, 18.086], [7.958, 7.165, 12.841], [0.369, 4.625, 9.988], [9.304, 0.452, 10.553], [6.772, 6.216, 13.337], [1.731, 4.399, 12.277], [3.985, 4.706, 6.345], [0.664, 3.005, 14.395], [4.062, 10.39, 12.154], [5.349, 4.508, 5.419], [6.988, 3.467, 7.253], [8.575, 2.865, 10.138], [4.256, 7.95, 15.542], [10.188, 5.199, 8.658], [9.614, 4.097, 7.62], [0.112, 0.549, 12.691], [8.946, 6.193, 8.942], [3.477, 3.138, 6.583], [4.401, 4.249, 13.228], [4.702, 2.614, 8.665], [7.315, 3.46, 10.99], [6.755, 9.889, 13.863], [4.548, 2.422, 10.285], [4.295, 1.884, 7.281], [0.614, 3.696, 11.272], [2.595, 9.152, 6.235], [4.532, 5.652, 7.595], [8.241, 4.316, 5.287], [0.747, 9.041, 8.154], [3.663, 3.703, 10.774], [2.646, 7.715, 11.882], [8.077, 7.165, 11.2], [6.568, 9.41, 15.472], [8.18, 1.117, 6.249], [0.695, 7.567, 5.876], [9.844, 1.242, 8.258], [0.072, 10.287, 6.055], [0.232, 5.026, 5.406], [1.62, 7.697, 10.576], [2.716, 5.594, 5.82], [6.854, 4.629, 6.101], [5.634, 1.477, 6.468], [7.288, 1.22, 8.659], [9.862, 3.745, 12.277], [9.772, 1.103, 6.607], [0.349, 0.684, 11.078], [5.046, 8.304, 7.048], [3.22, 8.6, 8.778], [7.051, 4.945, 10.418], [7.604, 6.375, 9.87], [6.85, 6.189, 6.611], [1.736, 8.869, 9.455], [0.929, 5.877, 7.835], [10.278, 2.436, 5.808], [0.659, 2.028, 15.653], [7.044, 1.832, 7.163], [1.424, 8.142, 16.529], [3.053, 3.155, 21.7], [1.242, 9.963, 13.968], [1.804, 6.647, 23.287], [5.908, 4.902, 23.711], [4.371, 10.084, 17.87], [3.147, 9.955, 19.556], [0.658, 4.898, 23.713], [1.805, 3.149, 23.287], [4.119, 1.318, 19.947], [8.302, 3.149, 21.701], [9.951, 9.397, 14.945], [9.527, 1.372, 20.082], [9.716, 8.397, 22.183], [7.054, 3.15, 23.287], [4.337, 5.003, 20.02], [3.23, 3.293, 19.548], [0.66, 8.398, 23.707], [4.467, 8.401, 22.182], [5.582, 10.151, 21.897], [9.107, 5.199, 17.01], [5.276, 5.029, 17.474], [1.78, 8.329, 19.625], [0.66, 1.4, 23.71], [8.302, 6.652, 21.7], [8.66, 3.924, 14.671], [1.482, 0.673, 15.52], [5.533, 8.487, 17.075], [3.101, 4.903, 23.659], [8.662, 6.413, 18.52], [0.33, 6.646, 21.897], [9.354, 6.692, 13.647], [3.879, 7.085, 17.86], [1.473, 0.017, 18.496], [8.266, 10.238, 19.534], [1.807, 8.092, 13.252], [0.332, 3.15, 21.896], [3.051, 10.149, 21.699], [0.208, 6.583, 18.463], [9.717, 4.898, 22.184], [2.177, 4.901, 18.776], [3.708, 5.261, 16.195], [5.63, 1.228, 18.187], [4.561, 3.046, 18.008], [8.352, 1.403, 23.658], [1.803, 10.148, 23.284], [0.332, 8.7, 18.19], [6.938, 1.459, 19.668], [6.859, 9.759, 18.178], [9.717, 1.4, 22.183], [5.909, 1.4, 23.712], [7.053, 6.65, 23.286], [8.21, 3.174, 19.661], [3.102, 8.4, 23.657], [2.933, 6.663, 19.61], [3.101, 1.401, 23.652], [9.282, 8.476, 19.797], [8.348, 4.901, 23.655], [4.467, 4.901, 22.184], [9.154, 4.948, 19.984], [8.352, 8.4, 23.659], [8.301, 10.151, 21.701], [8.073, 3.393, 16.512], [5.581, 3.15, 21.898], [3.052, 6.65, 21.7], [5.91, 8.402, 23.71], [6.52, 6.787, 17.741], [0.328, 10.149, 21.897], [6.297, 4.348, 15.918], [4.469, 1.4, 22.181], [7.055, 10.15, 23.288], [5.581, 6.652, 21.896], [0.916, 2.184, 10.791], [9.087, 7.993, 17.098], [4.266, 8.342, 20.098], [1.088, 2.742, 17.056], [5.469, 10.328, 12.998], [8.46, 10.396, 16.07], [10.13, 7.499, 15.455], [9.505, 1.697, 15.705], [0.648, 4.878, 17.375], [10.456, 4.83, 13.925], [6.256, 4.472, 13.855], [7.024, 4.147, 18.392], [2.871, 0.262, 13.149], [3.77, 8.874, 11.605], [0.356, 1.574, 18.553], [9.545, 10.469, 17.935], [1.454, 2.372, 19.632], [9.017, 2.232, 13.553], [6.993, 1.641, 16.786], [0.965, 5.776, 15.539], [2.96, 6.903, 16.119]]}, "structure_after_r2SCAN": {"cell_angstrom": [10.5, 10.5, 29.0], "elements": "Si O Si O Si O Si Si O O O Si O Si O O O Si O O O O Si O Si O O O O Si O O O O O O Si Si Si Si Si O O O O O Si O O O O O O O O O Si O O O Si Si O O O Si O Si O O Si Si O O Hf Hf O O Hf O Hf O O O O Hf Hf O Hf O Hf O O Hf O O O O O Hf O Hf O O O O Hf O O O O Hf O O Hf O O Hf Hf O O Hf O Hf Hf O Hf O O O Hf O O O Hf O O O O O O Hf Hf O O O O O O Sc Sc O Sc Sc Sc O O O Ti O O Sc O O Ti", "tags": "010100001111110111111101100110010010111010000111100000100001010011010010121221122121122112221112211121211111221211112211122212121221221222121222111111111111111111111", "positions_angstrom": [[3.743, 9.258, 7.384], [6.038, 2.625, 10.757], [0.996, 9.025, 6.543], [3.982, 1.155, 10.933], [5.669, 6.847, 7.551], [3.729, 0.395, 7.598], [1.188, 6.043, 6.224], [9.689, 3.949, 5.992], [7.886, 0.988, 13.916], [1.465, 10.395, 10.192], [7.386, 3.495, 12.585], [8.723, 1.446, 9.41], [3.547, 6.431, 11.75], [3.397, 4.822, 11.956], [6.398, 7.084, 8.976], [7.609, 9.034, 13.021], [9.455, 3.733, 17.823], [7.956, 7.486, 12.72], [0.471, 4.579, 9.888], [9.346, 0.528, 10.594], [6.722, 6.581, 13.184], [1.756, 4.648, 12.172], [3.985, 4.706, 6.345], [0.628, 3.308, 14.102], [4.087, 10.592, 12.177], [5.349, 4.508, 5.419], [6.988, 3.467, 7.253], [8.553, 2.898, 10.137], [4.193, 8.854, 15.329], [10.188, 5.199, 8.658], [9.614, 4.097, 7.62], [0.315, 0.284, 12.665], [8.946, 6.193, 8.942], [3.477, 3.138, 6.583], [4.383, 4.388, 13.125], [4.702, 2.614, 8.665], [7.308, 3.551, 10.965], [6.843, 10.262, 13.712], [4.53, 2.535, 10.272], [4.295, 1.884, 7.281], [0.625, 3.828, 11.277], [2.595, 9.152, 6.235], [4.532, 5.652, 7.595], [8.241, 4.316, 5.287], [0.747, 9.041, 8.154], [3.662, 3.856, 10.669], [2.819, 7.862, 11.922], [8.12, 7.368, 11.095], [6.627, 9.882, 15.338], [8.18, 1.117, 6.249], [0.695, 7.567, 5.876], [9.844, 1.242, 8.258], [0.072, 10.287, 6.055], [0.232, 5.026, 5.406], [1.655, 7.937, 10.743], [2.716, 5.594, 5.82], [6.854, 4.629, 6.101], [5.634, 1.477, 6.468], [7.288, 1.22, 8.659], [9.805, 4.137, 12.141], [9.772, 1.103, 6.607], [0.406, 0.694, 11.118], [5.046, 8.304, 7.048], [3.22, 8.6, 8.778], [7.065, 5.052, 10.452], [7.624, 6.454, 9.859], [6.85, 6.189, 6.611], [1.754, 8.966, 9.46], [0.929, 5.877, 7.835], [10.278, 2.436, 5.808], [0.648, 2.466, 15.45], [7.044, 1.832, 7.163], [1.432, 8.714, 16.095], [3.064, 3.96, 21.442], [1.373, 10.077, 14.194], [1.815, 7.452, 23.028], [5.918, 5.706, 23.452], [4.293, 10.863, 17.618], [3.12, 10.718, 19.303], [0.668, 5.703, 23.455], [1.816, 3.954, 23.028], [4.128, 2.091, 19.698], [8.313, 3.953, 21.443], [9.904, 9.698, 14.91], [9.519, 2.18, 19.813], [9.727, 9.202, 21.924], [7.065, 3.954, 23.029], [4.345, 5.761, 19.779], [3.232, 4.058, 19.303], [0.671, 9.203, 23.449], [4.478, 9.206, 21.924], [5.592, 10.956, 21.639], [8.946, 6.034, 16.638], [5.219, 5.787, 17.168], [1.814, 8.994, 19.267], [0.67, 2.204, 23.451], [8.312, 7.457, 21.442], [8.718, 4.419, 14.501], [1.444, 1.091, 15.445], [5.451, 9.208, 16.919], [3.111, 5.708, 23.401], [8.456, 7.068, 18.24], [0.341, 7.451, 21.639], [9.337, 7.062, 13.556], [3.942, 7.693, 17.549], [1.417, 0.7, 18.298], [8.25, 11.017, 19.308], [2.199, 8.05, 13.475], [0.343, 3.954, 21.638], [3.062, 10.954, 21.441], [0.089, 7.306, 18.026], [9.728, 5.702, 21.925], [2.155, 5.64, 18.529], [3.816, 6.054, 15.7], [5.602, 1.968, 17.964], [4.565, 3.845, 17.773], [8.362, 2.208, 23.4], [1.814, 10.953, 23.026], [0.265, 9.374, 17.979], [6.958, 2.28, 19.4], [6.765, 10.507, 18.056], [9.728, 2.205, 21.925], [5.92, 2.204, 23.454], [7.064, 7.455, 23.027], [8.242, 3.959, 19.419], [3.112, 9.204, 23.399], [3.031, 7.401, 19.3], [3.112, 2.206, 23.394], [9.425, 9.348, 19.659], [8.359, 5.706, 23.397], [4.478, 5.706, 21.925], [9.223, 5.718, 19.718], [8.363, 9.205, 23.401], [8.312, 10.956, 21.443], [8.036, 4.085, 16.298], [5.592, 3.955, 21.64], [3.063, 7.455, 21.442], [5.921, 9.207, 23.451], [6.48, 7.507, 17.517], [0.339, 10.953, 21.639], [6.306, 5.026, 15.7], [4.48, 2.204, 21.923], [7.066, 10.955, 23.03], [5.591, 7.456, 21.637], [0.873, 2.26, 11.043], [8.889, 8.753, 17.027], [4.291, 9.134, 19.81], [1.115, 3.298, 16.779], [5.556, 10.699, 12.871], [8.542, 10.77, 15.879], [9.934, 7.755, 15.499], [9.506, 2.16, 15.57], [0.502, 5.423, 17.294], [10.496, 5.262, 13.738], [6.211, 4.826, 13.669], [7.081, 5.04, 18.208], [2.964, 0.339, 13.279], [3.882, 9.057, 11.634], [0.365, 2.27, 18.303], [9.518, 11.187, 17.738], [1.475, 3.093, 19.366], [9.045, 2.642, 13.488], [6.893, 2.429, 16.561], [0.812, 6.119, 15.429], [2.957, 7.614, 15.471]]}, "run_times": ["melt and quench of 2 cells with the learned potential PET-MAD, 64 runs (165 atoms): 2,443 to 5,454 s each on 4 vCPUs (AMD EPYC, Intel Xeon).", "r²SCAN relaxation, 128 runs (165 atoms): 82 to 1,142 s each on 16 vCPUs (AMD EPYC, Intel Xeon).", "HSE06 single point, 4 runs (165 atoms): 401 to 666 s each on 16 vCPUs (AMD EPYC)."]}